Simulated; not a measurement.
{"formula": "Hg11Ga4P4Cl16", "space_group": "C2/m", "property": "orbital make-up of the electronic states", "method": {"name": "r²SCAN+rVV10, with Löwdin's projections of the states", "program": "our DFT code", "known_error": "In our tests on 61 crystals, our DFT code and VASP agreed within 0.05 eV on a centre and 1 point on a share nine times in ten, but another choice of orbitals often changes a share by 10 to 60% of itself, and typically moves a centre by 0.1 eV, or by 0.3 for an early metal's d and 0.7 for a metal's p."}, "notes": ["Our DFT code projects the states on free atoms' orbitals, made orthogonal by Löwdin's method, and our own script averages over energy, so counts and shares are approximate.", "A shell's centre is the mean energy of the middle 80% of its filled states, over all its element's atoms, and its marks are the means around their 10% and 90% points. Its count includes its share of the bonds, so a formally empty shell has one too.", "Energies are from the valence-band top, and states are counted down to −17 eV. A shell may have gaps between its marks, so its centre is a mean and needn't be a level. Weight in a distant band can pull a mark far out, and the centre too.", "The shares of the highest filled and the lowest empty state are means over any states that are degenerate with them. Those within 0.3 eV can differ, since a flatter band nearby can outweigh that state.", "These states are calculated without spin–orbit coupling, which would split Hg 5d.", "The remaining notes are on the crystal's structure and ground state.", "The gap in r²SCAN+rVV10 is typically 20 to 30% too narrow, by our tests."], "caution": "Some of these results are doubtful; see the notes after them.", "structure": {"cell": {"a": 12.682, "b": 7.288, "c": 22.267, "beta": 102.16}, "sites": [["Hg", "2a", 0, 0, 0], ["Hg", "4i", 0.0058, 0, 0.1176], ["Hg", "4i", 0.2044, 0, 0.2844], ["Hg", "4i", 0.4611, 0, 0.4417], ["Hg", "8j", -0.0454, 0.2508, 0.279], ["Ga", "4i", 0.2522, 0, 0.6143], ["Ga", "4i", 0.3183, 0, 0.1156], ["P", "4i", 0.0219, 0, 0.2306], ["P", "4i", 0.3914, 0, 0.3309], ["Cl", "4i", 0.0778, 0, 0.5824], ["Cl", "4i", 0.2883, 0, 0.7154], ["Cl", "4i", 0.2812, 0, 0.0168], ["Cl", "4i", 0.5071, 0, 0.8466], ["Cl", "8j", 0.2483, 0.2592, 0.8457], ["Cl", "8j", 0.1745, 0.253, 0.4147]], "relaxed_in": "r²SCAN+rVV10", "starting_structure": "a measured one from the Crystallography Open Database"}, "values": {"filled_shells": {"Hg 5d": {"electrons_per_atom": 9.9, "centre_eV": -6.24, "lower_mark_eV": -7.4, "upper_mark_eV": -5.1}, "Ga 4s": {"electrons_per_atom": 0.9, "centre_eV": -9.09, "lower_mark_eV": -15.9, "upper_mark_eV": -6.1}, "Ga 4p": {"electrons_per_atom": 1.6, "centre_eV": null, "lower_mark_eV": null, "upper_mark_eV": -3.3}, "P 3p": {"electrons_per_atom": 4.2, "centre_eV": -2.73, "lower_mark_eV": null, "upper_mark_eV": -0.8}, "Cl 3p": {"electrons_per_atom": 5.5, "centre_eV": -2.69, "lower_mark_eV": -4.8, "upper_mark_eV": -1.7}}, "shares_within_0.3_eV_of_the_valence_band_top_percent": {"P 3p": 41, "Cl 3p": 5, "Hg 5d": 3, "the rest": 51}, "shares_within_0.3_eV_of_the_conduction_band_bottom_percent": {"P 3p": 8, "Hg 5d": 5, "Cl 3p": 3, "Ga 4p": 1, "Ga 4s": 1, "the rest": 83}, "shares_of_the_highest_filled_state_percent": {"P 3p": 45, "Hg 5d": 4, "Cl 3p": 3, "the rest": 47}, "shares_of_the_lowest_empty_state_percent": {"Hg 5d": 7, "Cl 3p": 2, "P 3p": 1, "Ga 4s": 1, "the rest": 89}}, "ground_state": {"method": "r²SCAN+rVV10", "program": "our DFT code", "energy_above_hull_meV_per_atom": 0, "magnetic_order": "none"}, "notes_on_the_results": {"notes": ["Part of Ga 4p lies far down, among the s bands, which pull its lower mark down to −15.8 eV, and can pull its centre too, which comes out at −8.09 eV, so neither is given as a value.", "Part of P 3p lies far down, among the s bands, which pull its lower mark down to −7.3 eV, so that isn't given as a value.", "The rest of the states lies in shells that aren't named, such as most elements' outer s, or in no orbital, as between the atoms. At the valence-band top and conduction-band bottom it is so large that the named shells are a poor description. Most metals' empty p shells aren't projected on, so their neighbours' counts and shares take in part of that weight.", "The remaining notes are on the crystal's structure and ground state.", "The crystal's relaxation moved far from the starting structure."]}, "run_times": {"this_property": ["Our DFT code, r²SCAN+rVV10 single point with density of states (35 atoms, 4×4×4 k-mesh, 9×9×9 k-mesh for the density of states): 7.3 min on 16 vCPUs (AMD EPYC)."]}}